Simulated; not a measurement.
{"formula": "Y2PtAgGa4", "space_group": "Amm2", "property": "Bader charges", "method": {"name": "r²SCAN, with Bader's analysis of the density", "program": "our DFT code", "known_error": "In our tests on over 100 crystals, our DFT code's and VASP's mean charges of an element differed by 0.01 e in the median, and by about 0.3 e at most, in perchlorates, where our DFT code's match a calculation with all the electrons."}, "notes": ["Sites are numbered by element in the order of the structure's list, and are given only where an element's atoms differ by 0.05 e or more.", "A Bader charge is not an oxidation state: in a salt it's usually smaller, and in an alloy it also counts how the atoms share the space.", "Our own script averages the atoms' charges, and gives any maximum of the density on a bond between two like atoms of a non-metal or metalloid to those atoms.", "Electrons between the atoms, as in an electride, count as an atom's unless the density has a maximum there.", "The values leave out spin–orbit coupling."], "structure": {"cell": {"a": 6.576, "b": 4.443, "c": 10.212}, "sites": [["Y", "2a", 0, 0, 0], ["Y", "2b", 0.5, 0, 0.1786], ["Pt", "2a", 0, 0, 0.2896], ["Ag", "2b", 0.5, 0, 0.8871], ["Ga", "4c", 0.1942, 0, 0.7124], ["Ga", "4c", 0.2999, 0, 0.4645]], "relaxed_in": "r²SCAN", "starting_structure": "a calculated one from the Open Quantum Materials Database"}, "values": {"mean_charges_e": {"Y": 1.67, "Pt": -1.6, "Ag": -0.91, "Ga": -0.21}, "charges_of_unlike_sites_e": {"Ga1": -0.13, "Ga2": -0.29}, "mean_basin_volumes_Å3": {"Y": 15.5, "Pt": 25.0, "Ag": 21.4, "Ga": 17.9}}, "ground_state": {"method": "r²SCAN", "program": "our DFT code", "energy_above_hull_meV_per_atom": 39, "magnetic_order": "none"}, "run_times": {"this_property": ["Our DFT code, r²SCAN single point with Bader charges (8 atoms, 600 k-points): 53 s on 4 vCPUs (AMD EPYC)."]}}